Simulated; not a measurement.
{"formula": "LaPt", "space_group": "Cmcm", "property": "relaxed structure and ground state", "method": {"name": "MS2", "program": "VASP 6.6.1", "in_general": "The crystal is relaxed with density functional theory in VASP, a plane-wave PAW code, using MS2, a meta-GGA functional, with spin. DFT starts from a learned potential's guess (PET-MAD or PET-OMat) where that lies near the starting structure, and from the starting structure too where the guess goes far. A few collinear magnetic orders are tried wherever a moment survives, and the relaxation keeps the starting symmetry unless such an order lowers it. All this is at 0 K, for perfectly ordered crystals, without zero-point energy, spin–orbit coupling, a Hubbard U or long-range dispersion forces. VASP gives the energies, forces and stresses, and our own optimiser moves the atoms and the cell, with the stress corrected for the finite cutoff. In our tests, runs on one structure settled in states up to 0.17 eV per atom apart, and volumes were up to 8% too small."}, "values": {"volume_Å3_per_atom": 24.54, "density_g_per_cm3": 11.3, "formation_energy_eV_per_atom": -1.082, "band_gap_eV": 0.0, "magnetic_order": "none"}, "structure": {"cell": {"a": 3.957, "b": 10.982, "c": 4.517}, "sites": [["La", "4c", 0, 0.1359, 0.25], ["Pt", "4c", 0, 0.4115, 0.25]], "relaxed_in": "MS2", "starting_structure": "a calculated one from the Materials Project", "before_relaxation": {"space_group": "Cmcm", "cell": {"a": 3.985, "b": 11.166, "c": 4.546}, "sites": [["La", "4c", 0, 0.1356, 0.25], ["Pt", "4c", 0, 0.4088, 0.25]]}}, "notes_on_the_results": {"notes": ["Relaxed LaPt: space group Cmcm, 4 atoms in the primitive cell, 24.54 Å³ per atom, 11.30 g/cm³", "Neighbours: La has 7 Pt (1 at 3.03, 4 at 3.05 and 2 at 3.16 Å) and 8 La (2 at 3.74, 4 at 3.91 and 2 at 3.96 Å). Pt has 2 Pt at 2.98 Å and 7 La (1 at 3.03, 4 at 3.05 and 2 at 3.16 Å).", "Formation energy: −1.082 eV per atom, from double hcp La (space group P6_3/mmc) and fcc Pt (space group Fm-3m).", "Magnetism: no moments. No lower state came from starting with parallel spins.", "Band gap (MS2): none, so it is a metal. The density of states at the Fermi level, averaged over about 0.1 eV, is 0.70 per eV per atom."]}, "run_times": {"this_calculation": ["VASP, MS2 single point, 3 runs (4 atoms, light settings): from 79 s (240 k-points) to 2.9 min (240 k-points, spin-polarised) on 4 vCPUs (AMD EPYC), summing to 5.5 min.", "The learned potential PET-OMat, finite-difference Hessian to precondition DFT's relaxation, 2 runs (4 atoms): 8 to 10 s each on 4 vCPUs.", "VASP, MS2 relaxation, 2 runs (4 atoms, 5 steps): 2.5 min (200 k-points) and 9.7 min (1,200 k-points) on 16 vCPUs (AMD EPYC).", "VASP, MS2 single point with band energies (4 atoms, 480 k-points, bands at 214 k-points): 3.0 min on 16 vCPUs (AMD EPYC).", "Together these used 4.4 vCPU-hours."]}}